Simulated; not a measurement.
{"formula": "TlPbI3", "space_group": "Cmcm", "property": "relaxed structure and ground state", "method": {"name": "BLYP", "program": "dft", "in_general": "The crystal is relaxed with density functional theory in a plane-wave PAW code, using BLYP, a GGA functional, with spin. DFT starts from a learned potential's guess (PET-MAD or PET-OMat) where that lies near the starting structure, and from the starting structure too where the guess goes far. A few collinear magnetic orders are tried wherever a moment survives, and the relaxation keeps the starting symmetry unless such an order lowers it. All this is at 0 K, for perfectly ordered crystals, without zero-point energy, spin–orbit coupling, a Hubbard U or long-range dispersion forces.", "caveats": ["Spin–orbit coupling, which is left out, may narrow this gap. In our tests on 186 insulators with lead, pooled over methods from PBE and r²SCAN to hybrids and G₀W₀, it took 0.3 eV off the gap in the median, and up to 1.4."]}, "structure": {"cell": {"a": 4.843, "b": 16.189, "c": 12.339}, "sites": [["Tl", "4c", 0, 0.2579, 0.25], ["Pb", "4a", 0, 0, 0], ["I", "4c", 0, 0.9184, 0.25], ["I", "8f", 0, 0.365, 0.5585]], "relaxed_in": "BLYP", "starting_structure": "a measured one from the Crystallography Open Database", "before_relaxation": {"space_group": "Cmcm", "cell": {"a": 4.625, "b": 14.885, "c": 11.857}, "sites": [["Tl", "4c", 0, 0.2489, 0.25], ["Pb", "4a", 0, 0, 0], ["I", "4c", 0, 0.9224, 0.25], ["I", "8f", 0, 0.3564, 0.5565]]}}, "values": {"volume_Å3_per_atom": 48.37, "density_g_per_cm3": 5.44, "formation_energy_eV_per_atom": -0.732, "band_gap_eV": 2.24, "least_direct_gap_eV": 2.24, "magnetic_order": "none"}, "measured": ["Measured at an unlisted temperature: a = 4.625 Å, b = 14.885 Å and c = 11.857 Å (Zeitschrift für Naturforschung B 32, 975, 1977; COD 7221381). The relaxed volume is 18.5% larger. In the measured cell, the relaxed fractional coordinates put every atom within 0.14 Å of its measured place."], "notes_on_the_results": {"notes": ["Relaxed TlPbI₃: space group Cmcm, 10 atoms in the primitive cell, 48.37 Å³ per atom, 5.44 g/cm³", "Neighbours: Tl has 8 I (2 at 3.55, 4 at 3.92 and 2 at 4.18 Å). Pb has 6 I (4 at 3.34 and 2 at 3.36 Å) [PbI₆ octahedron, angles 87 to 93°]. I1 has 2 Pb at 3.36 Å and 2 Tl at 3.55 Å. I2 has 2 Pb at 3.34 Å (93° apart) and 3 Tl (2 at 3.92 and 1 at 4.18 Å).", "Formation energy: −0.732 eV per atom, from hcp Tl (space group P6_3/mmc), fcc Pb (space group Fm-3m) and solid I₂ (space group Cmce).", "Magnetism: no moments survive from a start with parallel spins.", "Band gap (BLYP): 2.24 eV, direct, at the zone-boundary point k = (0, 1, 0). Spin–orbit coupling, which is left out, may narrow this gap. In our tests on 186 insulators with lead, pooled over methods from PBE and r²SCAN to hybrids and G₀W₀, it took 0.3 eV off the gap in the median, and up to 1.4. Here k is in the reciprocal axes of the conventional cell."]}, "run_times": {"this_calculation": ["BLYP single point (10 atoms, 24 k-points, spin-polarised): 13 s on 4 vCPUs (AMD EPYC).", "BLYP relaxation, 2 runs (10 atoms, 24 k-points): 9 s (2 steps) and 24 s (7 steps) on 4 vCPUs (AMD EPYC).", "BLYP relaxation (10 atoms, 96 k-points, 2 steps): 13 s on 16 vCPUs (AMD EPYC).", "BLYP single point with band energies, 2 runs (10 atoms, 24 k-points): 8 s (bands at 4 k-points) and 37 s (bands at 48 k-points) on 4 vCPUs (AMD EPYC).", "Together these used 9.5 vCPU-minutes."]}}